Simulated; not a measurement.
{"formula": "TaMo4", "space_group": "I4/mmm", "property": "plasma frequency and Fermi velocity", "method": {"name": "r²SCAN", "program": "The DFT code and BoltzTraP2 26.3.1", "known_error": "In our tests on 28 metals, its plasma frequencies missed the measured ones by 13% in the median and were mostly too high, most of all in the magnets Fe and FeSn, at 1.7 and 2.6 times the measured."}, "notes": ["BoltzTraP2 interpolated the bands from 1624 irreducible k-points. The sums over the Fermi surface are at 300 K, without spin–orbit coupling. The plasma frequency is Drude's, unscreened. All electrons are taken to have one mean free path λ, which isn't calculated. Correlations that make electrons heavier are left out."], "values": {"plasma_frequency_eV": 6.34, "rms_fermi_velocity_1e5_m_per_s": 8.12, "resistivity_times_mean_free_path_1e-16_ohm_m2": 10.5, "lowest_plasma_frequency_eV": 6.02, "highest_plasma_frequency_eV": 6.5, "resistivity_times_mean_free_path_along_best_axis_1e-16_ohm_m2": 10.3, "resistivity_times_mean_free_path_along_worst_axis_1e-16_ohm_m2": 11.0}, "structure": {"cell": {"a": 3.172, "c": 15.969}, "sites": [["Ta", "2a", 0, 0, 0], ["Mo", "4e", 0, 0, 0.1994], ["Mo", "4e", 0, 0, 0.3963]], "relaxed_in": "r²SCAN", "starting_structure": "a calculated one from the Alexandria database"}, "ground_state": {"method": "r²SCAN", "program": "dft", "energy_above_hull_meV_per_atom": 0, "magnetic_order": "none"}, "notes_on_the_results": {"notes": ["The plasma frequency is 6.50 eV in the ab plane and 6.02 along c, with a root mean square of 6.34. On their own k-mesh, these sums have 0.38 states per eV and atom at the Fermi level.", "The resistivity times λ is 10.3 × 10⁻¹⁶ Ω m² in the ab plane and 11.0 along c, with a harmonic mean of 10.5."]}, "run_times": {"this_property": ["r²SCAN single point with band energies, 5 runs (5 atoms, 576 k-points): from 8 s (bands at 108 k-points) to 15 s (bands at 320 k-points) on 4 vCPUs (AMD EPYC), summing to 56 s.", "r²SCAN single point with band energies, 2 runs (5 atoms, 576 k-points): 9 s (bands at 641 k-points) and 21 s (bands at 1,624 k-points) on 16 vCPUs (AMD EPYC).", "BoltzTraP2, band interpolation and Boltzmann transport, 4 runs (5 atoms, 5 bands): from 15 s (641 irreducible k-points) to 27 s (1,624 irreducible k-points) on 4 vCPUs (AMD EPYC), summing to 83 s.", "Together these used 17 vCPU-minutes."]}}